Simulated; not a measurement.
{"formula": "PdZnAl4", "space_group": "I4_1/amd", "property": "optical response and colour of a metal", "method": {"name": "r²SCAN", "program": "dft", "known_error": "In our tests on 21 metals, its reflectance near 633 nm missed the measured one by 4 percentage points in the median, but by 19 to 28 in copper, TiN and AuAl₂, and in an earlier test by 38 in VN."}, "notes": ["The spectrum is that of independent particles, without local fields or spin–orbit coupling. The free electrons' damping isn't calculated, but taken as 0.1 eV. The transitions between bands are smeared by 0.1 eV, and their lifetimes, which would smooth peaks and dips, are left out.", "A reflectance is a flat surface's at normal incidence, and the colour is that of its mirror reflection in daylight. They and ε are means over polarisations. The film is free-standing and has that mean ε, and the sunlight is AM1.5G. The sphere is far smaller than the wavelength, and a value for a range is a mean over photon energy. The dip is the lowest clear local minimum from 390 to 750 nm, and its place is only rough.", "The lowest plasmon is taken as the first energy at which ε₁ rises through zero with an ε₂ under 2, or under 5 if that zero is sharp. The strongest peak of energy loss can lie far higher. Over 8 eV ε₁ often grazes zero, so the plasmon can be many eV wide, and another zero could have counted. Its energy hasn't been tested against measurement."], "values": {"unscreened_plasma_energy_of_free_electrons_eV": 6.97, "least_unscreened_plasma_energy_over_polarisations_eV": 6.86, "polarisation_of_plasmon_and_onset": "none, as they are those of the mean ε", "lowest_plasmon_eV": 15.73, "interband_onset_eV": null, "reflectance_percent": {"450 nm": 61, "550 nm": 42, "633 nm": 39, "650 nm": 42}, "permittivity_at_633_nm": {"ε1": 0.5, "ε2": 9.1}, "dip_in_reflectance": {"wavelength_nm": 610, "reflectance_percent": 38}, "interband_ε2": {"0.5 eV": 61, "0.75 eV": 26, "1 eV": 11, "1.25 eV": 6.7, "1.5 eV": 6.6, "2 eV": 8.9, "3 eV": 22, "5 eV": 4.8}, "colour_CIELAB": {"L*": 71, "a*": 3, "b*": -17, "C*": 18}, "sunlight_absorbed_by_an_opaque_piece_percent": 32, "daylight_through_a_10_nm_film_percent": 32, "width_of_hyperbolic_range_eV": 0.0, "absorption_of_a_small_sphere_in_water_um2_per_um3": {"400 to 700 nm": 13, "700 to 1350 nm": 6.2}, "mean_interband_ε2_from_800_to_2500_nm": 18}, "structure": {"origin_choice": 2, "cell": {"a": 5.896, "c": 11.838}, "sites": [["Pd", "4a", 0, 0.75, 0.125], ["Zn", "4b", 0, 0.25, 0.375], ["Al", "16f", 0.2457, 0, 0]], "relaxed_in": "r²SCAN", "starting_structure": "a guess, made by putting other elements into another crystal's structure, and relaxing or resizing it with learned potentials"}, "ground_state": {"method": "r²SCAN", "program": "dft", "energy_above_hull_meV_per_atom": 0, "magnetic_order": "none"}, "notes_on_the_results": {"notes": ["The free electrons' plasma energy is 6.97 eV (6.9 across c and 7.2 along c). The mean ε₁ first rises through zero at 1.94 eV, but with an ε₂ of 8.9 that is too damped to count as a plasmon. The lowest zero that is sharp, or has little loss, is the plasmon at 15.73 eV.", "Up to 8 eV, the mean ε₂ of the transitions between bands has a local peak of 29 at 2.7 eV. It is already over 1 at 0.3 eV, the lowest energy that is looked at, so no onset is given. A clear window, in which it stays under 1 just above the plasmon, is looked for only where the plasmon lies under 5 eV.", "At 633 nm, depending on the polarisation, it reflects 38% across c and 42% along c, a contrast of 3 points by the unrounded values.", "Between 0.5 and 5 eV, a small sphere of it in water absorbs with its most prominent peak at 1.81 eV, where its cross-section for each volume is 24 μm² per μm³ and ε is −3.5 + 7.8i for the polarisation that absorbs most. By 5 eV that cross-section has risen further, to 92. The sphere's plasmon needs ε₁ near −3.5 and a small ε₂."]}, "run_times": {"this_property": ["r²SCAN single point with independent-particle optics (12 atoms, 288 k-points, 144-point k-mesh for the optics, 115 bands, k·p interpolation between the k-points): 69 s on 4 vCPUs (AMD EPYC)."]}}